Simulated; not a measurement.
{"formula": "Ca2Fe7O11", "space_group": "C2/m", "property": "a calculation that gave no result", "of": {"calculation": "the dielectric response"}, "method": {"name": "the dielectric response, for the crystal as relaxed in r²SCAN+U (U = 2.5 eV on Fe)", "program": "dft"}, "notes": ["Perturbation theory here doesn't take r²SCAN+U with spin. So this calculation moves atoms for the vibrations and the Born charges, and takes the electronic permittivity from HSE06, or failing that from PBEsol. It also repeats the whole in PBEsol, for comparison.", "The remaining notes are on the crystal's structure and ground state.", "In our tests on oxides, the gap in r²SCAN with a U missed measured ones by 0.5 eV on average, and was about as often too wide as too narrow.", "r²SCAN+U can choose the wrong magnetic order, or give one to a crystal that really has none."], "caution": "The crystal's structure or ground state is in some doubt; see the notes after the results.", "structure": {"cell": {"a": 10.196, "b": 3.03, "c": 14.115, "beta": 101.69}, "sites": [["Ca", "4i", 0.4107, 0, 0.7743], ["Fe", "2a", 0, 0, 0], ["Fe", "4i", 0.1264, 0, 0.453], ["Fe", "4i", 0.2976, 0, 0.1006], ["Fe", "4i", 0.3726, 0, 0.3544], ["O", "2d", 0, 0.5, 0.5], ["O", "4i", 0.0035, 0, 0.6719], ["O", "4i", 0.0614, 0, 0.8775], ["O", "4i", 0.2352, 0, 0.5938], ["O", "4i", 0.2589, 0, 0.2279], ["O", "4i", 0.3342, 0, 0.9502]], "relaxed_in": "r²SCAN+U (U = 2.5 eV on Fe)", "starting_structure": "a calculated one from the Materials Project"}, "ground_state": {"method": "r²SCAN+U", "program": "dft", "energy_above_hull_meV_per_atom": 13, "magnetic_order": "antiferromagnetic"}, "notes_on_the_results": {"notes": ["It was stopped before it finished.", "The remaining notes are on the crystal's structure and ground state.", "The lowest calculated mixture of competing phases rests on the fitted energy of Fe, with which that metal's compounds are usually off by 0.1 eV for each of its atoms, and seldom by over 0.3. Alloys and other metal-rich compounds of Fe are left out in r²SCAN+U, and one of them might lower the mixture."]}, "run_times": {"this_calculation": ["r²SCAN+U finite-difference Γ-point phonons with their ground state, unfinished (40 atoms, 96 k-points, spin-polarised): 6.9 h on 16 vCPUs (AMD EPYC)."]}}